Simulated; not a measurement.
{"formula": "Ta3Fe2Ru", "space_group": "P4/mmm", "property": "relaxed structure and formation energy", "method": {"name": "r²SCAN", "program": "our DFT code", "known_error": "On magnetic metals in our tests, it missed measured formation enthalpies by 0.08 eV per atom and volumes by 2% on average. Its competing phases and elements may have used any of our builds. Put on one zero, their energies agreed within 0.13 meV per atom in nine of ten, but about one magnetic run in fifty ended in another state."}, "notes": ["A learned potential took the relaxation's first steps, and DFT finished it. No distortion of lower symmetry was looked for, except any that an order of spins or orbitals brings, so the crystal may be unstable against one.", "The values with spin–orbit coupling rest on a further run, with no atom moved and the spins started along c. All the others leave it out. In our tests on six compounds, our DFT code and VASP differed by 0.01 eV per atom on average in the coupling's effect on the formation energy.", "The hull is built from a list of measured and predicted phases of these elements, in the same method. Most of those were relaxed by a learned potential and then loosely by DFT, which in a few left the potential's cell as it was.", "In our tests the cohesive energies of 22 transition metals missed by 0.4 eV per atom on average, and a compound carries its elements' errors in proportion.", "The states at the Fermi level are averaged over about 0.1 eV.", "A label such as Ta1 counts that element's sites, in the structure's order.", "The formation energy is relative to bcc Ta, ferromagnetic bcc Fe and hcp Ru.", "Our list of phases has no other structure of this formula, so none was compared.", "r²SCAN puts the magnetic metals Cr, Fe and Co too low in energy beside many of their compounds, so one that has been made can seem unstable, most of all where that element is among its competing phases. In our tests, the formation energies of CoSb, Co₂P, Zr₂Co, HfCo₂, FeGe, FeSi and Cr₃Si lay about 0.1 to 0.2 eV per atom above measured ones, but those of Pt's alloys with Cr or Fe (CrPt₃, FePt, FePt₃ and Fe₃Pt) lay about as far below.", "r²SCAN can give a metal moments that are too large, or that the real one lacks, and can choose the wrong order."], "structure": {"cell": {"a": 3.087, "c": 9.356}, "sites": [["Ta", "1a", 0, 0, 0], ["Ta", "2g", 0, 0, 0.324], ["Fe", "2h", 0.5, 0.5, 0.1679], ["Ru", "1d", 0.5, 0.5, 0.5]], "relaxed_in": "r²SCAN", "before_relaxation": {"source": "a calculated one from the Alexandria database", "space_group": "P4/mmm", "cell": {"a": 3.099, "c": 9.377}, "sites": [["Ta", "1a", 0, 0, 0], ["Ta", "2g", 0, 0, 0.3225], ["Fe", "2h", 0.5, 0.5, 0.1674], ["Ru", "1d", 0.5, 0.5, 0.5]]}}, "values": {"formation_energy_eV_per_atom": -0.191, "energy_above_hull_meV_per_atom": 26, "cohesive_energy_eV_per_atom": 6.77, "band_gap_eV": 0.0, "states_at_fermi_level_per_eV_per_atom": 0.58, "unenhanced_sommerfeld_coefficient_mJ_per_K2_per_mol_of_atoms": 1.37, "density_g_per_cm3": 14.07, "volume_Å3_per_atom": 14.86, "magnetic_order": "ferromagnetic", "kind_of_order_is_decided_in_this_method": true, "net_moment_μB_per_formula_unit": 2.58, "formation_energy_with_spin_orbit_eV_per_atom": -0.205, "band_gap_with_spin_orbit_eV": 0.0, "states_at_fermi_level_with_spin_orbit_per_eV_per_atom": 0.59, "dimensions_of_bonding": 3, "is_polar": false, "nearest_neighbours_Å": {"Ta–Fe": 2.63, "Ta–Ru": 2.73}, "neighbours": {"Ta1": "8 Fe at 2.69 Å and 6 Ta (2 at 3.03 and 4 at 3.09 Å)", "Ta2": "4 Fe at 2.63 Å, 4 Ru at 2.73 Å and 6 Ta (1 at 3.03, 4 at 3.09 and 1 at 3.29 Å)", "Fe": "8 Ta (4 at 2.63 and 4 at 2.69 Å), 5 Fe (4 at 3.09 and 1 at 3.14 Å) and 1 Ru at 3.11 Å", "Ru": "8 Ta at 2.73 Å, 4 Ru at 3.09 Å and 2 Fe at 3.11 Å"}, "lowest_mixture_of_other_formulas": [{"formula": "TaFe2", "space_group": "P6_3/mmc", "share_of_atoms": 0.5, "formation_energy_eV_per_atom": -0.083, "structure_is_from": "the Materials Project"}, {"formula": "Ta3Ru", "space_group": "P4/mmm", "share_of_atoms": 0.333, "formation_energy_eV_per_atom": -0.313, "structure_is_from": "Alexandria"}, {"formula": "TaRu", "space_group": "P2/m", "share_of_atoms": 0.167, "formation_energy_eV_per_atom": -0.429, "structure_is_from": "our own calculations"}], "energy_above_that_mixture_meV_per_atom": 26}, "run_times": {"relaxation_and_ground_state": ["The learned potential PET-OMat, first guess at the structure, which DFT may not use (6 atoms): 10 s on 4 vCPUs (AMD EPYC).", "Our DFT code, r²SCAN single point, 21 runs: from 6 s (6 atoms, 486 k-points, light settings) to 80 s (12 atoms, 242 k-points, spin-polarised, light settings) on 4 vCPUs (Intel Xeon), summing to 8.2 min.", "Our DFT code, r²SCAN single point, 8 runs (spin-polarised): from 13 s (12 atoms, 400 k-points, light settings) to 3.2 min (24 atoms, 256 k-points) on 16 vCPUs (Intel Xeon), summing to 5.8 min.", "Our DFT code, r²SCAN relaxation, 3 runs (spin-polarised): from 8 s (6 atoms, 432 k-points, 6 steps) to 46 s (24 atoms, 108 k-points, 5 steps) on 16 vCPUs (Intel Xeon), summing to 92 s.", "Our DFT code, r²SCAN single point, 3 runs (6 atoms, spin-polarised, light settings): from 27 s (432 k-points) to 73 s (484 k-points) on 4 vCPUs (Intel Xeon), summing to 2.2 min.", "Our DFT code, r²SCAN single point with band energies (6 atoms, 1,024 k-points, bands at 234 k-points, spin-polarised): 32 s on 16 vCPUs (Intel Xeon).", "Our DFT code, r²SCAN single point with density of states (6 atoms, 200 k-points, 1,600-point k-mesh for the density of states, spin-polarised): 14 s on 4 vCPUs (Intel Xeon).", "Our DFT code, r²SCAN+SOC single point with density of states (6 atoms, 200 k-points, 1,600-point k-mesh for the density of states): 36 s on 16 vCPUs (Intel Xeon).", "Together these used 3.0 vCPU-hours."]}}